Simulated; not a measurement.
{"formula": "CaTe2O5", "space_group": "Pbcn", "property": "phonon spectrum", "method": {"name": "harmonic phonons by finite displacements in r²SCAN", "program": "The DFT code for the forces and phonopy 4.13 for the interpolation, with our own scripts for the force constants and sums", "known_error": "In our tests of r²SCAN on insulators without moments, the highest optical frequency at Γ, without any longitudinal shift, was typically 1.3% from the measured one (91 crystals) and the entropy at 298 K 1.2% (62), with nine in ten within about 6 and 4%, but one soft polar mode was 30% too low."}, "notes": ["The force constants are from frozen waves at 8 distinct wavevectors, on a superlattice that is at least 13 Å across.", "The LO–TO splitting is from Born charges and ε∞ found by perturbation theory with r²SCAN.", "The sums over the modes are given whether or not the crystal survives to each temperature, and leave out anharmonicity and thermal expansion.", "An instability between the calculated wavevectors could be missed, as could a weak one to a uniform strain.", "The Debye temperature is that of a Debye spectrum with the same mean frequency, and can lie far from the usual one, which rests on the sound waves.", "The dispersion's lines are in the reciprocal axes of the conventional cell, and run from Γ up to the wave that doubles the primitive cell. A point with * is interpolated, which is least sure for the lowest branches, and can make a real mode imaginary. At ζ = 0 the longitudinal modes have their shift for that direction. Only the lowest and the highest modes are listed, and … stands for the rest.", "Wavevectors q are in the reciprocal axes of the conventional cell.", "The values leave out spin–orbit coupling.", "The remaining notes are on the crystal's structure and ground state.", "The gap in r²SCAN is typically 20 to 30% too narrow, by our tests."], "values": {"has_imaginary_modes": false, "highest_frequency_cm-1": 814, "optical_frequencies_at_gamma_cm-1": [17, 40, 42, 43, 49, 52, 65, 78, 81, 84, 84, 92, 95, 100, 104, 104, 108, 109, 120, 122, 133, 135, 137, 139, 139, 139, 142, 147, 153, 160, 171, 176, 191, 193, 198, 198, 201, 216, 222, 237, 243, 253, 254, 255, 256, 260, 262, 267, 281, 283, 289, 298, 310, 321, 325, 330, 335, 340, 343, 356, 376, 378, 384, 385, 388, 389, 390, 391, 401, 455, 456, 457, 479, 548, 551, 597, 598, 705, 709, 712, 715, 715, 720, 723, 764, 776, 780, 782, 786, 790, 800, 803, 813], "frequencies_at_zone_boundary_cm-1": {"q = (0, 1/2, 0)": [19, 19, 30, 30, 42, 42, 55, 55, 56, 56, 72, 72, 83, 83, 86, 86, 102, 102, 109, 109, 120, 120, 125, 125, 131, 131, 137, 137, 137, 137, 163, 163, 166, 166, 178, 178, 193, 193, 197, 197, 226, 226, 247, 247, 249, 249, 257, 257, 267, 267, 272, 272, 289, 289, 306, 306, 332, 332, 332, 332, 334, 334, 369, 369, 380, 380, 386, 386, 390, 390, 396, 396, 456, 456, 480, 480, 549, 549, 598, 598, 707, 707, 714, 714, 721, 721, 769, 769, 784, 784, 784, 784, 801, 801, 809, 809], "q = (1/2, 0, 1/2)": [39, 39, 39, 39, 58, 58, 58, 58, 72, 72, 72, 72, 85, 85, 85, 85, 100, 100, 100, 100, 113, 113, 113, 113, 135, 135, 135, 135, 159, 159, 159, 159, 176, 176, 176, 176, 200, 200, 200, 200, 234, 234, 234, 234, 254, 254, 254, 254, 267, 267, 267, 267, 284, 284, 284, 284, 338, 338, 338, 338, 348, 348, 348, 348, 380, 380, 380, 380, 402, 402, 402, 402, 459, 459, 459, 459, 580, 580, 580, 580, 712, 712, 712, 712, 742, 742, 742, 742, 782, 782, 782, 782, 796, 796, 796, 796], "q = (1/2, 1/2, 1/2)": [41, 41, 41, 41, 53, 53, 53, 53, 72, 72, 72, 72, 84, 84, 84, 84, 98, 98, 98, 98, 120, 120, 120, 120, 136, 136, 136, 136, 160, 160, 160, 160, 168, 168, 168, 168, 207, 207, 207, 207, 228, 228, 228, 228, 258, 258, 258, 258, 268, 268, 268, 268, 280, 280, 280, 280, 338, 338, 338, 338, 349, 349, 349, 349, 381, 381, 381, 381, 402, 402, 402, 402, 458, 458, 458, 458, 579, 579, 579, 579, 714, 714, 714, 714, 742, 742, 742, 742, 782, 782, 782, 782, 796, 796, 796, 796], "q = (1/2, 1/2, 0)": [42, 42, 47, 47, 58, 58, 64, 64, 73, 73, 74, 74, 81, 81, 88, 88, 106, 106, 110, 110, 110, 110, 121, 121, 131, 131, 145, 145, 148, 148, 149, 149, 169, 169, 173, 173, 195, 195, 199, 199, 223, 223, 233, 233, 247, 247, 254, 254, 269, 269, 273, 273, 277, 277, 302, 302, 325, 325, 341, 341, 363, 363, 375, 375, 377, 377, 386, 386, 386, 386, 405, 405, 458, 458, 461, 461, 586, 586, 590, 590, 709, 709, 713, 713, 718, 718, 755, 755, 774, 774, 789, 789, 802, 802, 812, 812], "q = (0, 0, 1/2)": [42, 42, 42, 42, 59, 59, 60, 60, 67, 67, 83, 83, 86, 86, 92, 92, 96, 96, 99, 99, 119, 119, 123, 123, 131, 131, 141, 141, 143, 143, 160, 160, 179, 179, 179, 179, 201, 201, 203, 203, 221, 221, 227, 227, 256, 256, 258, 258, 267, 267, 268, 268, 280, 280, 284, 284, 332, 332, 336, 336, 349, 349, 358, 358, 379, 379, 387, 387, 402, 402, 425, 425, 458, 458, 460, 460, 569, 569, 585, 585, 713, 713, 713, 713, 731, 731, 757, 757, 784, 784, 785, 785, 792, 792, 792, 792], "q = (0, 1/2, 1/2)": [46, 46, 46, 46, 62, 62, 62, 62, 73, 73, 73, 73, 87, 87, 87, 87, 99, 99, 99, 99, 116, 116, 116, 116, 136, 136, 136, 136, 154, 154, 154, 154, 181, 181, 181, 181, 204, 204, 204, 204, 224, 224, 224, 224, 252, 252, 252, 252, 270, 270, 270, 270, 283, 283, 283, 283, 335, 335, 335, 335, 351, 351, 351, 351, 385, 385, 385, 385, 412, 412, 412, 412, 459, 459, 459, 459, 575, 575, 575, 575, 712, 712, 712, 712, 747, 747, 747, 747, 785, 785, 785, 785, 792, 792, 792, 792], "q = (1/2, 0, 0)": [46, 46, 51, 51, 58, 58, 66, 66, 71, 71, 75, 75, 81, 81, 93, 93, 99, 99, 101, 101, 106, 106, 123, 123, 135, 135, 145, 145, 145, 145, 151, 151, 164, 164, 179, 179, 198, 198, 199, 199, 221, 221, 235, 235, 248, 248, 256, 256, 260, 260, 273, 273, 281, 281, 302, 302, 333, 333, 334, 334, 364, 364, 374, 374, 378, 378, 385, 385, 387, 387, 402, 402, 458, 458, 461, 461, 580, 580, 600, 600, 707, 707, 712, 712, 721, 721, 749, 749, 776, 776, 791, 791, 800, 800, 814, 814]}, "dispersion_cm-1": {"(ζ, 0, 0)": {"ζ = 0": [0, 0, 0, 17, 40, 42, 49, 51, 65, 70, 78, 81, 84, 84, 92, 95, 100, "…", 786, 790, 800, 803, 813, 813], "ζ = 1/4*": [26, 29, 39, 41, 52, 56, 57, 58, 58, 75, 77, 79, 79, 85, 90, 93, "…", 791, 800, 801, 813, 814], "ζ = 1/2": [46, 46, 51, 51, 58, 58, 66, 66, 71, 71, 75, 75, 81, 81, 93, 93, 99, 99, 101, 101, 106, 106, 123, 123, 135, 135, 145, 145, 145, 145, "…", 749, 749, 776, 776, 791, 791, 800, 800, 814, 814]}, "(0, ζ, 0)": {"ζ = 0": [0, 0, 0, 17, 40, 42, 43, 49, 52, 65, 78, 81, 84, 84, 92, 95, 100, "…", 787, 800, 803, 803, 813], "ζ = 1/4*": [13, 15, 22, 30, 35, 43, 43, 51, 54, 71, 72, 75, 80, 82, 90, "…", 786, 800, 801, 806, 812], "ζ = 1/2": [19, 19, 30, 30, 42, 42, 55, 55, 56, 56, 72, 72, 83, 83, 86, 86, 102, 102, 109, 109, 120, 120, 125, 125, 131, 131, 137, 137, 137, 137, "…", 721, 721, 769, 769, 784, 784, 784, 784, 801, 801, 809, 809]}, "(0, 0, ζ)": {"ζ = 0": [0, 0, 0, 17, 41, 42, 43, 49, 52, 65, 78, 81, 84, 85, 92, 95, 100, "…", 786, 790, 800, 803, 813], "ζ = 1/4*": [23, 31, 37, 39, 47, 52, 52, 59, 63, 64, 64, 78, 89, 94, 94, "…", 786, 790, 794, 800, 805], "ζ = 1/2": [42, 42, 42, 42, 59, 59, 60, 60, 67, 67, 83, 83, 87, 87, 92, 92, 96, 96, 99, 99, 119, 119, 123, 123, 131, 131, 141, 141, 143, 143, "…", 757, 757, 784, 784, 785, 785, 792, 792, 792, 792]}}, "density_of_states": {"bin_width_cm-1": 50, "percent_of_modes": [5, 13, 12, 9, 7, 11, 6, 8, 3, 4, 0, 4, 0, 0, 7, 8, 2]}, "mean_frequency_cm-1": 322, "mean_frequency_by_element_cm-1": {"Ca": 235, "Te": 172, "O": 399}, "debye_temperature_of_the_mean_frequency_K": 617, "widest_gap_cm-1": 73, "branch_groups": [{"branches": 56, "range_cm-1": [0, 310], "kinetic_energy_percent": {"O": 44, "Te": 37, "Ca": 19}}, {"branches": 16, "range_cm-1": [321, 448], "kinetic_energy_percent": {"O": 85}}, {"branches": 4, "range_cm-1": [455, 481], "kinetic_energy_percent": {"O": 87, "Te": 12}}, {"branches": 4, "range_cm-1": [548, 632], "kinetic_energy_percent": {"O": 93}}, {"branches": 16, "range_cm-1": [705, 814], "kinetic_energy_percent": {"O": 90}}], "zero_point_energy_meV_per_atom": 59.9, "vibrational_free_energy_meV_per_atom": {"50 K": 59, "100 K": 56, "200 K": 43, "298 K": 21, "600 K": -83, "1000 K": -277}, "vibrational_entropy_J_per_K_mol_atoms": {"50 K": 3.1, "100 K": 8.4, "200 K": 17.7, "298 K": 25.0, "600 K": 40.2, "1000 K": 52.4}, "isochoric_heat_capacity_J_per_K_mol_atoms": {"50 K": 5.2, "100 K": 10.4, "200 K": 16.5, "298 K": 19.7, "600 K": 23.2, "1000 K": 24.3}, "isochoric_specific_heat_at_298_K_J_per_g_K": 0.421, "mean_on_site_force_constant_N_per_m": {"Ca": 148, "Te": 479, "O": 205}, "rms_displacement_along_one_axis_at_298_K_Å": {"Ca": 0.102, "Te": 0.109, "O": 0.136}, "rms_displacement_along_one_axis_at_0_K_Å": {"Ca": 0.048, "Te": 0.039, "O": 0.068}, "rms_displacement_by_axis_at_298_K_Å": {"Ca": {"a": 0.11, "b": 0.097, "c": 0.097}, "Te": {"a": 0.096, "b": 0.102, "c": 0.125}, "O": {"a": 0.135, "b": 0.123, "c": 0.149}}}, "structure": {"cell": {"a": 7.443, "b": 11.475, "c": 6.545}, "sites": [["Ca", "4c", 0, 0.057, 0.25], ["Te", "8d", 0.1276, 0.3415, 0.0295], ["O", "4c", 0, 0.4262, 0.25], ["O", "8d", 0.1654, 0.0699, 0.5503], ["O", "8d", 0.1962, 0.2145, 0.1856]], "relaxed_in": "r²SCAN", "starting_structure": "a calculated one from the Alexandria database"}, "ground_state": {"method": "r²SCAN", "program": "dft", "energy_above_hull_meV_per_atom": 28, "magnetic_order": "none"}, "notes_on_the_results": {"notes": ["The optical frequencies at Γ are without the shift of the longitudinal modes, which takes none above the highest.", "The zone's boundary is listed only where a wave doubles the cell. The softest mode there has 75% of its kinetic energy on Te and 18% on O, and moves the atoms mostly along c. O moves furthest.", "The remaining notes are on the crystal's structure and ground state.", "The crystal lies 28 meV per atom above another structure of this formula, a measured one (COD 2016767) in space group P2_1/c."]}, "run_times": {"this_property": ["r²SCAN single point (32 atoms, 32 k-points): 47 s on 4 vCPUs (Intel Xeon).", "r²SCAN single point, 111 runs: from 9 s (32 atoms, 32 k-points) to 96 s (64 atoms, 16 k-points) on 16 vCPUs, summing to 54 min.", "r²SCAN DFPT permittivity and Born charges with their ground state (32 atoms, 18 k-points, further k-points of its own for the field's response): 35 s on 16 vCPUs (AMD EPYC).", "phonopy, phonon spectrum and thermal properties from given force constants (32 atoms): 15 s on 4 vCPUs (Intel Xeon).", "phonopy, phonon density of states from given force constants (32 atoms): 2 s on 4 vCPUs (Intel Xeon).", "phonopy, phonon dispersion from given force constants (32 atoms): 2 s on 4 vCPUs (Intel Xeon).", "Together these used 15 vCPU-hours."]}}